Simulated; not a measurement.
{"formula": "Fe(SeO3)2", "space_group": "P2_1/c", "property": "relaxed structure and formation energy", "method": {"name": "r²SCAN+U (U = 2.5 eV on Fe)", "program": "dft", "known_error": "On oxides and halides with a U in our tests, it missed measured formation enthalpies by 0.03 eV per atom and volumes by 1% on average. Its competing phases and elements may have used any of our builds. Put on one zero, their energies agreed within 0.13 meV per atom in nine of ten, but about one magnetic run in fifty ended in another state."}, "notes": ["A learned potential took the relaxation's first steps, and DFT finished it. No distortion of lower symmetry was looked for, except any that an order of spins or orbitals brings, so the crystal may be unstable against one.", "The hull is built from a list of measured and predicted phases of these elements, in the same method. Most of those were relaxed by a learned potential and then loosely by DFT, which in a few left the potential's cell as it was.", "The energies of the metals with a U, and of O₂, F₂ and Cl₂, each have a shift that is fitted to measured formation enthalpies.", "A label such as O1 counts that element's sites, in the structure's order.", "The formation energy is relative to Fe's fitted energy, trigonal Se and O₂'s fitted energy.", "In our tests on oxides, the gap in r²SCAN with a U missed measured ones by 0.5 eV on average, and was about as often too wide as too narrow.", "r²SCAN+U can choose the wrong magnetic order, or give one to a crystal that really has none."], "caution": "Some of these results are doubtful; see the notes after them.", "structure": {"cell": {"a": 5.129, "b": 6.736, "c": 9.28, "beta": 123.83}, "sites": [["Fe", "2a", 0, 0, 0], ["Se", "4e", 0.3167, 0.1722, 0.8079], ["O", "4e", 0.2083, 0.0903, 0.249], ["O", "4e", 0.2821, 0.7156, 0.5789], ["O", "4e", 0.2879, 0.1639, 0.9853]], "relaxed_in": "r²SCAN+U (U = 2.5 eV on Fe)", "before_relaxation": {"source": "a guess, made by putting other elements into another crystal's structure, and relaxing or resizing it with learned potentials", "space_group": "P2_1/c", "cell": {"a": 5.035, "b": 6.745, "c": 8.824, "beta": 124.09}, "sites": [["Fe", "2a", 0, 0, 0], ["Se", "4e", 0.3093, 0.1678, 0.7973], ["O", "4e", 0.1804, 0.0906, 0.2396], ["O", "4e", 0.2883, 0.7157, 0.5921], ["O", "4e", 0.2948, 0.1577, 0.9896]]}}, "values": {"formation_energy_eV_per_atom": -0.988, "energy_above_hull_meV_per_atom": 85, "band_gap_eV": 0.22, "gap_is_direct": false, "least_direct_gap_eV": 0.46, "density_g_per_cm3": 3.86, "volume_Å3_per_atom": 14.8, "magnetic_order": "ferromagnetic", "kind_of_order_is_decided_in_this_method": true, "net_moment_μB_per_formula_unit": 4.0, "dimensions_of_bonding": 3, "is_polar": false, "nearest_neighbours_Å": {"Se–O": 1.68, "Fe–O": 1.89}, "neighbours": {"Fe": "6 O (2 at 1.89, 2 at 1.91 and 2 at 2.03 Å) [FeO₆ octahedron]", "Se": "3 O (1 at 1.68, 1 at 1.73 and 1 at 1.74 Å) [SeO₃ trigonal pyramid]", "O1": "1 Se at 1.68 Å and 1 Fe at 2.03 Å (Se–O–Fe 122°)", "O2": "1 Se at 1.74 Å and 1 Fe at 1.89 Å (Se–O–Fe 120°)", "O3": "1 Se at 1.73 Å and 1 Fe at 1.91 Å (Se–O–Fe 124°)"}, "lowest_mixture_of_other_formulas": [{"formula": "Fe2Se6O15", "space_group": "P2_1/c", "share_of_atoms": 0.426, "formation_energy_eV_per_atom": -1.042, "structure_is_from": "the Materials Project"}, {"formula": "Fe2(SeO4)3", "space_group": "P2_1/c", "share_of_atoms": 0.315, "formation_energy_eV_per_atom": -1.024, "structure_is_from": "the Materials Project"}, {"formula": "Fe2(SeO3)3", "space_group": "P6_3/m", "share_of_atoms": 0.259, "formation_energy_eV_per_atom": -1.183}], "energy_above_that_mixture_meV_per_atom": 85}, "notes_on_the_results": {"notes": ["Through its 6 O, Fe shares corners with 6 Se. Through its 3 O, Se shares corners with 3 Fe.", "Another structure of this formula, one from the Materials Project in space group P2_1/c too but with its atoms arranged differently, lies 23 meV per atom above the crystal.", "The gap depends on the magnetic order: on the k-points of the final runs in r²SCAN+U, an order with opposed spins at +3.5 meV per Fe has a gap about 0.4 eV wider than the given order's.", "Occupations of the d shells' natural orbitals, out of 1 for each spin, with U = 2.5 eV on Fe: Fe, majority 0.99 × 3, 0.98, 0.77 and minority 0.34, 0.29, 0.15, 0.14, 0.10.", "The electrons with a U may settle in several states, and this is the lowest that a search found in this cell.", "The band gap is indirect, from Γ to a point near k = (0.5, 0.37, −0.03). Both edges of the gap belong to the majority spin. The least direct gap within one spin lies at a point near k = (0.5, 0.36, −1). Here k is in the reciprocal axes of the conventional cell."]}, "run_times": {"relaxation_and_ground_state": ["The learned potential PET-OMat, first guess at the structure, which DFT may not use (18 atoms): 9 s on 4 vCPUs (AMD EPYC).", "r²SCAN+U single point, 6 runs (18 atoms): from 15 s (36 k-points, spin-polarised) to 29 s (40 k-points, spin-polarised) on 4 vCPUs (AMD EPYC), summing to 1.9 min.", "r²SCAN+U single point, 18 runs (spin-polarised): from 11 s (18 atoms, 72 k-points, light settings) to 1.8 min (72 atoms, 48 k-points) on 16 vCPUs (AMD EPYC), summing to 8.3 min.", "r²SCAN+U search for the lowest filling of the orbitals, 3 runs (18 atoms, 12 k-points, spin-polarised, light settings): 15 s to 1.8 min each on 4 vCPUs (AMD EPYC), summing to 2.3 min.", "r²SCAN+U relaxation, 6 runs (spin-polarised): from 32 s (18 atoms, 72 k-points, 9 steps) to 3.1 min (72 atoms, 24 k-points, 7 steps) on 16 vCPUs (AMD EPYC), summing to 7.2 min.", "r²SCAN+U single point with band energies, 2 runs (18 atoms, 192 k-points, spin-polarised): 29 s (bands at 45 k-points) and 49 s (bands at 163 k-points) on 16 vCPUs (AMD EPYC).", "Together these used 4.8 vCPU-hours."]}}